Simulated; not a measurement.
{"formula": "YZnPS", "space_group": "R-3m", "property": "one free layer's structure and bands, and the energy to peel it off the crystal", "method": {"name": "r²SCAN+rVV10, with HSE06 for the gap that is marked so", "program": "dft", "known_error": "In our tests its exfoliation energies lay within the wide scatter of measurements for three crystals and 35% under the one measurement for a fourth, the gaps of 11 monolayers were on average a fifth narrower than tunnelling spectra give on a substrate (which itself narrows them), and the ionisation energies of three dichalcogenides were within 0.15 eV of the usual values on a substrate, so that with the narrow gaps their affinities came out 0.4 to 0.6 eV too large, while wide-gap BN's ionisation energy was 1.5 eV too small. Those tests were all without HSE06."}, "notes": ["The layer's values leave out spin–orbit coupling.", "The shortest contact between the crystal's layers is S–S.", "The layer was relaxed with about 14 Å of vacuum between its images, keeping its symmetry, and wasn't tested for distortions or unstable vibrations. Its cell is converged to about 0.3% by its stress, with any steps made between relaxations in fixed cells.", "The space group and the ground state are the bulk crystal's, as are the sizes of the errors in the later notes, though their warnings about the method hold for the layer too.", "The remaining notes are on the crystal's structure and ground state.", "The gap in r²SCAN+rVV10 is typically 20 to 30% too narrow, by our tests."], "caution": "Some of these results are doubtful; see the notes after them.", "values": {"exfoliation_energy_meV_per_Å2": 16.4, "exfoliation_energy_meV_per_atom": 29, "layer_band_gap_eV": 1.45, "layer_gap_is_direct": null, "layer_least_direct_gap_eV": 1.48, "layer_least_direct_gap_at": "Γ", "layer_band_gap_hse06_eV": 1.88, "layer_ionisation_energy_eV": 6.5, "layer_electron_affinity_eV": 5.05, "layer_magnetic_order": "none", "layer_thickness_between_outermost_nuclei_Å": 9.49, "layer_strain_when_freed_percent": -0.2, "layer_spacing_in_the_crystal_Å": 12.46, "shortest_contact_between_layers_Å": 3.8}, "structure": {"free_layer": {"layer_group_in_its_standard_setting": "p-3m1", "cell": {"a": 4.007, "b": 4.007, "gamma": 120.0}, "columns": ["element", "x", "y", "height_Å"], "atoms": [["Y", 0.0, 0.0, -3.526], ["Y", 0.0, 0.0, 3.526], ["Zn", 0.3333, 0.6667, -0.901], ["Zn", 0.6667, 0.3333, 0.901], ["P", 0.6667, 0.3333, -1.603], ["P", 0.3333, 0.6667, 1.603], ["S", 0.3333, 0.6667, -4.747], ["S", 0.6667, 0.3333, 4.747]], "relaxed_in": "r²SCAN+rVV10"}, "bulk_crystal": {"cell": {"a": 4.016, "c": 37.388}, "sites": [["Y", "6c", 0, 0, 0.0941], ["Zn", "6c", 0, 0, 0.3092], ["P", "6c", 0, 0, 0.3761], ["S", "6c", 0, 0, 0.2069]], "relaxed_in": "r²SCAN+rVV10", "starting_structure": "a calculated one from the Alexandria database"}}, "ground_state": {"method": "r²SCAN+rVV10", "program": "dft", "energy_above_hull_meV_per_atom": 80, "magnetic_order": "none"}, "notes_on_the_results": {"notes": ["The layer's gap comes out indirect, with its valence top at Γ and its conduction bottom at M, but by under 0.1 eV, too little for the method to settle.", "In HSE06, by the DFT code, at the same positions and without spin–orbit coupling, the layer's gap is 1.88 eV, indirect by 0.10 eV. The crystal's gap in HSE06 is 1.77 eV."]}, "run_times": {"this_property": ["r²SCAN+rVV10 single point, 7 runs (8 atoms): from 6 s (36 k-points, cell with vacuum) to 11 s (108 k-points) on 4 vCPUs (AMD EPYC), summing to 50 s.", "r²SCAN+rVV10 relaxation in a fixed cell, 3 runs (8 atoms, 36 k-points, cell with vacuum): from 8 s (4 steps) to 11 s (5 steps) on 4 vCPUs (AMD EPYC), summing to 30 s.", "r²SCAN+rVV10 single point with band energies, 2 runs (8 atoms, 36 k-points, cell with vacuum): 7 s (bands at 15 k-points) and 10 s (bands at 32 k-points) on 4 vCPUs (AMD EPYC).", "HSE06 single point with band energies, 2 runs (8 atoms, bands at 1 k-point): 14 s (100 k-points) and 22 s (98 k-points, cell with vacuum) on 16 vCPUs (AMD EPYC).", "Together these used 16 vCPU-minutes."]}}